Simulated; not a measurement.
{"formula": "MgHg2Se3", "space_group": "Imm2", "property": "quasiparticle band gap", "method": {"name": "G₀W₀ from r²SCAN, without phonons or spin–orbit coupling, but for the values that name the coupling", "program": "dft", "known_error": "In our tests on 16 semiconductors with heavy atoms, none an oxide, G₀W₀ from r²SCAN missed the measured band gap by 0.2 eV on average without spin–orbit coupling, and by 0.13 with it."}, "notes": ["For the gap with spin–orbit coupling, each band edge is moved as the coupling moves it in r²SCAN.", "The DFT code gives the quasiparticle levels, and our own scripts extrapolate them in plane waves and k-points and interpolate them onto a denser mesh of k-points."], "values": {"band_gap_eV": 1.09, "gap_type": "direct", "valence_top_at": "Γ", "conduction_bottom_at": "Γ", "least_direct_gap_eV": 1.09, "numerical_error_eV": 0.07, "quasiparticle_weight_at_valence_top": 0.73, "quasiparticle_weight_at_conduction_bottom": 0.76, "gap_between_the_same_states_in_r²SCAN_eV": 0.53, "gap_between_the_same_states_with_bare_exchange_eV": 5.5, "band_gap_with_spin_orbit_eV": 1.01, "least_direct_gap_with_spin_orbit_eV": 1.01}, "structure": {"cell": {"a": 4.314, "b": 12.865, "c": 6.041}, "sites": [["Mg", "2a", 0, 0, 0], ["Hg", "4d", 0, 0.3343, 0.0058], ["Se", "2b", 0, 0.5, 0.2712], ["Se", "4d", 0, 0.1619, 0.2479]], "relaxed_in": "r²SCAN+rVV10", "starting_structure": "a calculated one from the Alexandria database"}, "ground_state": {"method": "r²SCAN+rVV10", "program": "dft", "energy_above_hull_meV_per_atom": 36, "band_gap_eV": 0.49, "band_gap_with_spin_orbit_eV": 0.41, "magnetic_order": "none"}, "notes_on_the_results": {"notes": ["G₀W₀ starts from r²SCAN without rVV10, whose gap on this structure is 0.53 eV.", "On 144 k-points, with the screening and the empty bands cut off at 100 eV, G₀W₀'s gap is an unconverged 0.91 eV. Extrapolating the mesh, from 72 and 144 points, changes that by +0.06 eV. Extrapolating the basis, by runs with harder PAW files and cutoffs of up to 260 eV on a coarser mesh, and by a remainder that is fitted to higher cutoffs in small cells, changes it by +0.11 eV. The numerical error is about ±0.07 eV, mostly from the basis."]}, "run_times": {"this_property": ["G₀W₀@r²SCAN quasiparticle energies with their ground state, 4 runs (6 atoms): from 10 s (2×2×2 k-mesh, 430 bands, 100 eV screening cutoff) to 39 s (36 k-points, 430 bands, 100 eV screening cutoff) on 4 vCPUs (AMD EPYC), summing to 92 s.", "G₀W₀@r²SCAN quasiparticle energies with their ground state, 2 runs (6 atoms): 37 s (2×2×2 k-mesh, 1,645 bands, 260 eV screening cutoff) and 40 s (72 k-points, 430 bands, 100 eV screening cutoff) on 16 vCPUs.", "G₀W₀@r²SCAN quasiparticle energies with their ground state (6 atoms, 144 k-points, 430 bands, 100 eV screening cutoff): 88 s on 60 vCPUs (Intel Xeon).", "r²SCAN+rVV10 single point with band energies (6 atoms, 135 k-points, bands at 35 k-points): 9 s on 4 vCPUs (Intel Xeon 6975P-C).", "r²SCAN single point, 2 runs (6 atoms): 7 s (72 k-points) and 12 s (240 k-points) on 4 vCPUs (Intel Xeon 6975P-C).", "r²SCAN single point with band energies, 2 runs (6 atoms, 135 k-points): 13 s (bands at 4 k-points) and 34 s (bands at 136 k-points) on 4 vCPUs.", "r²SCAN+SOC single point with band energies (6 atoms, 120 k-points, with a search for the band edges over many further k-points): 38 s on 4 vCPUs (Intel Xeon 6975P-C).", "Together these used 2.0 vCPU-hours."]}}